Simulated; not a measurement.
{"formula": "Mg2FePd9", "space_group": "P4/mmm", "property": "electric field gradients and quadrupole couplings", "method": {"name": "r²SCAN", "program": "our DFT code", "known_error": "In our tests on 74 crystals, none a known magnet or with a U, 83 quadrupole couplings lay typically 10% from the measured ones, but small ones can be far off, and in four salts with nearly degenerate d orbitals Fe's Mössbauer splittings were mostly 1.6 to 3 times too large."}, "notes": ["The gradients are for atoms at rest. Vzz is the tensor's principal value of largest size. A coupling is the size of eQVzz/h, for the isotope's tabulated quadrupole moment Q (Stone, IAEA, INDC(NDS)-0833, 2021). A site's number counts its element's sites in the structure's order.", "The gradients are those of the magnetic state, whose order, uneven filling of the orbitals or slight distortion can give a site a gradient or an asymmetry that the structure's symmetry forbids. Where it makes a site's atoms differ, the largest is given. An NQR line leaves out the hyperfine field of that order, which would split it.", "The remaining notes are on the crystal's structure and ground state.", "r²SCAN puts the magnetic metals Cr, Fe and Co too low in energy beside many of their compounds, so one that has been made can seem unstable, most of all where that element is among its competing phases.", "r²SCAN can give a metal moments that are too large, or that the real one lacks, and can choose the wrong order."], "caution": "Some of these results are doubtful; see the notes after them.", "values": {"sites": {"Mg": {"Vzz_1e21_V_per_m2": 0.1, "asymmetry": 0.0, "Vzz_axis": "along c", "isotope": "25Mg", "quadrupole_coupling_size_MHz": 0.473, "highest_NQR_line_MHz": 0.142}, "Fe": {"Vzz_1e21_V_per_m2": -0.76, "asymmetry": 0.0}, "Pd1": {"Vzz_1e21_V_per_m2": -2.57, "asymmetry": 0.0, "isotope": "105Pd", "quadrupole_coupling_size_MHz": 41.1, "highest_NQR_line_MHz": 12.3}, "Pd2": {"Vzz_1e21_V_per_m2": -3.16, "asymmetry": 0.93, "isotope": "105Pd", "quadrupole_coupling_size_MHz": 50.5, "highest_NQR_line_MHz": 13.5}, "Pd3": {"Vzz_1e21_V_per_m2": -3.83, "asymmetry": 0.0, "isotope": "105Pd", "quadrupole_coupling_size_MHz": 61.1, "highest_NQR_line_MHz": 18.3}, "Pd4": {"Vzz_1e21_V_per_m2": -3.63, "asymmetry": 0.22, "isotope": "105Pd", "quadrupole_coupling_size_MHz": 58.0, "highest_NQR_line_MHz": 17.2}}}, "structure": {"cell": {"a": 3.912, "c": 11.696}, "sites": [["Mg", "2g", 0, 0, 0.3317], ["Fe", "1a", 0, 0, 0], ["Pd", "1c", 0.5, 0.5, 0], ["Pd", "2e", 0, 0.5, 0.5], ["Pd", "2h", 0.5, 0.5, 0.3293], ["Pd", "4i", 0, 0.5, 0.1595]], "relaxed_in": "r²SCAN", "starting_structure": "a calculated one from the Alexandria database"}, "ground_state": {"method": "r²SCAN", "program": "our DFT code", "energy_above_hull_meV_per_atom": 11, "magnetic_order": "ferromagnetic", "kind_of_order_is_decided_in_this_method": false}, "notes_on_the_results": {"notes": ["The gradient at Pd1, Pd2, Pd3 and Pd4 is what is left of large parts that cancel. In our repeats of gradients over 0.3 × 10²¹ V/m² that passed our other checks, our DFT code's and VASP's sizes differed by over a quarter at 3 of 36 sites of Pd and 12 of 55 of Pt.", "At Fe, Pd1, Pd2, Pd3 and Pd4, a coarser mesh of k-points may change the gradient by up to a quarter, or by 0.04 × 10²¹ V/m² where it is small.", "Where the asymmetry is near 1, Vzz's sign and axis say little.", "The remaining notes are on the crystal's structure and ground state.", "The magnetic order is undecided, since the lowest states are too close to rank with confidence."]}, "run_times": {"this_property": ["Our DFT code, r²SCAN single point with electric field gradients, 2 runs (12 atoms, spin-polarised): 36 s (1,024 k-points) and 37 s (486 k-points) on 16 vCPUs (AMD EPYC)."]}}